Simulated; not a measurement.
{"title": "Selective deposition: a molecule's loss from a full layer of C₆H₆ [benzene] on bare Mo(110), by H₂ [hydrogen]", "notation": "A star marks what is bound to the surface. Where an atom or a bond is called the face's, it may be the layer's.", "scope": "Only a few sorts of loss were searched, and “the by-product” is whatever leaves the layer. The co-reactant has to react within the layer. Any that splits elsewhere on the metal and diffuses in is left out. No other isomer of what leaves was searched.", "series": [{"series": "Selective deposition: a molecule's loss from a layer of C₆H₆ [benzene] on each surface, by H₂ [hydrogen]", "what_changes": "the surface"}, {"series": "Selective deposition: a molecule's loss from a layer of each inhibitor on bare Mo(110), by H₂ [hydrogen]", "what_changes": "the inhibitor"}, {"series": "Selective deposition: a molecule's loss from a layer of C₆H₆ [benzene] on bare Mo(110), by each co-reactant", "what_changes": "the co-reactant"}], "method": {"slab": "The slab was cut from the bulk crystal, with 4 atomic layers. The lowest 2 are held at the bulk's places. Its pattern was then repeated in a wider cell. It carries a layer of C₆H₅ from C₆H₆, held by C–Mo bonds (C₆H₆ → C₆H₅* + ½ H₂), with 4 in the cell, or 2.6 per nm². Learned potentials proposed that packing, and it's full by our own criterion. For each sort of loss up to three molecules were tried, from the half that the potential finds better held (or the nearest pairs, for a disulfide), and the easiest is given. A weaker one may go sooner, and the last ones later. For this record DFT relaxed all but the 44 held atoms of the slab's 132 (Mo₈₈C₂₄H₂₀), in a periodic cell of 12.96 by 13.34 Å at 117° (1.54 nm²) that is 25 Å high.", "dft": "Plane-wave PAW DFT, with a cutoff of 510 eV (around which the plane waves fade out), a 2×2 mesh of k-points shifted from Γ by 0.5 and 0.5 of a step, Gaussian smearing of 0.2 eV and a dipole correction. Each gas is one molecule in a box, at the same cutoff. Structures were converged on r²SCAN+rVV10's own forces, to 0.03 eV/Å unless a doubt says otherwise, by our optimiser, in which a learned potential only chooses the next point. Each energy is then a single point with a search for lower electronic states, magnetic ones included. The values in optB88-vdW, rev-vdW-DF2 and RPBE are such single points on r²SCAN+rVV10's structures, and not those methods' own minima or saddles. RPBE has no dispersion term, so can put a state that dispersion binds, as it does a large adsorbed molecule, far too high.", "search_for_poses": "The bound state is the lowest unreacted one that the searches for reactions met, so only places near the reacting sites were tried.", "search_for_reactions": "The sorts of reaction were chosen by rule, from the molecule's groups and the face's sites. Each was searched with the potential PET-MAD (PET-MAD-S 1.6, learned from r²SCAN without spin), with D3(BJ) added, from many docked starts at a few sites of each kind, by climbing from half-made bonds and by driving them. DFT followed the likeliest paths of the likeliest sorts, going by their tops and by how firmly their products are held. A product is its own path's, and a lower one may lie at another site. A saddle has a negative curvature in DFT, and was followed down on both sides. No barrier was searched for between the gas, the bound state and a path's own start. A lower path, or another reaction altogether, may exist.", "warnings": "The optimiser's points go through the program's interface for dynamics, which can warn of a trajectory's energy whenever the search jumps to an unrelated structure. A real change of electronic state at a given structure shows against its single point, and is then listed as a doubt.", "states": "All of these are r²SCAN+rVV10's, unless a key names another method. An atom's number is its place in the cell, and a bonded neighbour is any atom within about 1.3 times the sum of the covalent radii, which at a saddle can be a mere contact. Energies count from the surface before the step, with any arriving gas far away. An imaginary wavenumber is from DFT's curvature along a direction that the optimiser's model gave, so its size is a lower limit. Where a molecule has no bound empty level, its LUMO is a state of its box. The dipole is the whole cell's, and is positive where its positive end is on top. Lists of vibrations hold the other atoms still, and so can give a smaller imaginary one. Positions are those of the molecule and the atoms that hold it, with the vacuum along +z."}, "known_errors": ["This method's transition states missed our check against measurements: r²SCAN+rVV10 put 18 of 19, mostly of small molecules on silicon and metals, lower against the gas than experiments do, and was off by 0.38 eV on average (76% of their mean size, or 3.7 decades in a rate at 250 °C), and rev-vdW-DF2 by 0.30 eV (59%). A second check judged r²SCAN+rVV10's mean errors by pass marks that we fixed beforehand. Its measurements are mostly of small molecules, and its desorptions mostly of weakly bound ones, near 200 K. The 55 free-energy barriers to desorption from metals were 22% off, mostly too high, which passes, but is no better than guessing one value for all (rev-vdW-DF2 was 30% off, mostly too low, and misses). Without Au and Ag r²SCAN+rVV10's error is 32%, which would miss. The 31 on bare oxides and graphite were 18% off, which passes (rev-vdW-DF2 was 29% off, and misses). The 20 prefactors of desorption were 1.5 decades off, mostly too high, which only just passes, but is no better than guessing one value for all. The 16 free-energy barriers to a first reaction on metals were 26% off, mostly too low, which misses (rev-vdW-DF2 was 26% off, mostly too low, and misses). The 14 free-energy barriers to a layer's decomposition on metals were 51% off, mostly too high, which misses, and is no better than guessing one value for all (rev-vdW-DF2 was 50% off, and misses). The worst was four times too high, in a perfect layer that left its fragments no free site, and 3 more layers gave no value. The 10 chances that a precursor reacts at a collision were 4.2 decades off, too high in 8, which misses, and is no better than guessing one value for all (rev-vdW-DF2 was 4.0 decades off, too high in 8, and misses). About half of those references are our estimates from the dose that saturates a face, whereas the calculation is for its best site. The 12 chances that H₂ or CH₄ reacts at a collision with a metal were 1.6 decades off, too high in 12, which passes (rev-vdW-DF2 was 1.0 decades off, too high in 10, and passes). The 43 full layers' densities were 27% off, which misses. On metals the outcome was right for 42 of 43 molecules that react on heating, and 18 of 27 that leave whole, which misses. Another 5 of its slowest cases hadn't ended. No rate was checked for a precursor of Mo, Ru or Hf, on a native oxide, or for any precursor on a layer.", "Outside the rates, energies are electronic ones, extrapolated to no smearing, with no zero-point, thermal or entropy terms and no spin–orbit coupling. They hold for this slab and coverage, and the slab's size wasn't varied for this case.", "The layer is one small, perfect patch, and its neighbours' rearranging adds noise to every energy. A molecule beside a gap, a step or an earlier loss may go much sooner. One that has made further bonds to the face or to its neighbours, which this layer leaves out, may go much later.", "These are calculated steps on ideal slabs, and no forecast of whether or where a film grows, even where the methods agree. A rule that we built on such steps called 22 of 50 published cases of selective deposition rightly (44%), where always saying “no selectivity” gets 25."], "doubts": ["Some of these results are doubtful; see the notes after them."], "binding": {"value": {"quantity": "adsorption energy, which is negative where it binds. With its sign turned it's the barrier to desorption, if none lies in the way of adsorption", "eV": {"r²SCAN+rVV10": -0.09, "optB88-vdW": -0.1, "rev-vdW-DF2": -0.08, "RPBE": 0.07}, "agreement": "The slab's 3 methods with dispersion agree on the sign, and span 0.02 eV, about a value near zero. RPBE, without dispersion, has the opposite sign to r²SCAN+rVV10."}, "held_by": "no bond or hydrogen bond, going by distances", "shortest_distances_Å": {"its H to the face's H": 2.37}, "states": {"the surface alone": {"bonded_neighbours_Å": {"C102": "C103 1.47, C101 1.48, Mo83 2.12, Mo78 2.37, Mo79 2.58", "H117": "C111 1.08"}, "bader_charges_e": {"C102": -0.53, "H117": 0.05}, "work_function_eV": 3.43, "dipole_e_Å": 1.19}, "the free molecule": {"bonded_neighbours_Å": {"H133": "H134 0.74"}, "bader_charges_e": {"H133": 0.0}, "homo_lumo_gap_eV": {"r²SCAN+rVV10": 10.91}}, "the bound molecule": {"bonded_neighbours_Å": {"C102": "C103 1.47, C101 1.48, Mo83 2.12, Mo78 2.37, Mo79 2.59", "H117": "C111 1.08", "H133": "H134 0.75"}, "bader_charges_e": {"C102": -0.54, "H117": 0.05, "H133": 0.01, "sum over the atoms from the gas": -0.01}, "work_function_eV": 3.43, "dipole_e_Å": 1.19}}, "vibrations": {"method": "r²SCAN+rVV10, harmonic, with imaginary wavenumbers written as negative", "moving_atoms": "H2", "zero_point_energy_less_the_reactants_eV": 0.06, "wavenumbers_per_cm": [4342, 341, 264, 170, 165, 134]}, "positions_Å": "Mo78 -1.48 7.59 12.65; Mo79 -1.86 4.81 12.75; Mo83 -4.18 7.05 12.65; C101 -1.77 7.42 14.80; C102 -2.89 6.62 14.28; C103 -2.95 5.20 14.69; C111 -6.59 6.28 15.02; H117 -5.62 6.28 15.49; H133 -4.31 8.11 16.22; H134 -4.53 8.46 16.84"}, "reactions": [{"sort": "the group's replacement by the co-reactant", "equation": "C₆H₅* + H₂ → C₆H₆ + H*", "reacting_bonds": {"where_the_path's_search_began": "at a Mo atom bonded to three C and ten Mo, for the first molecule that was tried", "bonds_to_form": ["H134–C102"], "bonds_to_break": ["H133–H134"], "pairs_that_the_search_drew_together": ["H133–Mo78"], "bonds_free_to_break_or_stay": ["C100–Mo78", "C101–Mo78", "C102–Mo78", "C102–Mo79", "C102–Mo83", "C103–Mo79", "C104–Mo79", "C105–Mo74", "C105–Mo79"]}, "outcome": "Two saddles were found on the path. The product has a lower form, which a learned potential found and DFT relaxed, and the way to it wasn't calculated.", "values": [{"quantity": "barrier, from the bound molecule to the highest saddle", "eV": {"r²SCAN+rVV10": 0.53, "optB88-vdW": 0.6, "rev-vdW-DF2": 0.55, "RPBE": 0.72}, "agreement": "The slab's 3 methods with dispersion span 0.07 eV, or 13% of r²SCAN+rVV10's value."}, {"quantity": "energy of the highest saddle, from the reactants apart", "eV": {"r²SCAN+rVV10": 0.44, "optB88-vdW": 0.5, "rev-vdW-DF2": 0.47, "RPBE": 0.79}, "agreement": "The slab's 3 methods with dispersion agree on the sign, and span 0.06 eV, or 14% of r²SCAN+rVV10's value. RPBE, without dispersion, has the same sign as r²SCAN+rVV10."}, {"quantity": "largest rise to a saddle on the path itself, between the two states that give it in r²SCAN+rVV10", "definition": "The energy of saddle 2 less that of intermediate 1. It's the path's largest rise from a minimum to a later saddle.", "eV": {"r²SCAN+rVV10": 1.02, "optB88-vdW": 0.94, "rev-vdW-DF2": 0.92, "RPBE": 0.88}, "agreement": "The slab's 3 methods with dispersion span 0.10 eV, or 10% of r²SCAN+rVV10's value."}, {"quantity": "reaction energy with all the products on the surface, from the reactants apart", "eV": {"r²SCAN+rVV10": -1.14, "optB88-vdW": -1.0, "rev-vdW-DF2": -1.01, "RPBE": -0.74}, "agreement": "The slab's 3 methods with dispersion agree on the sign, and span 0.14 eV, or 12% of r²SCAN+rVV10's value. RPBE, without dispersion, has the same sign as r²SCAN+rVV10."}, {"quantity": "reaction energy with the by-product in the gas, from the reactants apart", "eV": {"r²SCAN+rVV10": 1.15, "optB88-vdW": 0.83, "rev-vdW-DF2": 1.01, "RPBE": -0.6}, "agreement": "The slab's 3 methods with dispersion agree on the sign, and span 0.32 eV, or 28% of r²SCAN+rVV10's value. RPBE, without dispersion, has the opposite sign to r²SCAN+rVV10."}, {"quantity": "the same, with the product in its settled form", "eV": {"r²SCAN+rVV10": 1.04, "optB88-vdW": 0.72, "rev-vdW-DF2": 0.89, "RPBE": -0.73}, "agreement": "The slab's 3 methods with dispersion agree on the sign, and span 0.32 eV, or 31% of r²SCAN+rVV10's value. RPBE, without dispersion, has the opposite sign to r²SCAN+rVV10."}, {"quantity": "desorption energy of the by-product, which includes the surface's relaxation afterwards, with no barrier searched for", "eV": {"r²SCAN+rVV10": 2.29, "optB88-vdW": 1.83, "rev-vdW-DF2": 2.02, "RPBE": 0.14}, "agreement": "The slab's 3 methods with dispersion agree on the sign, and span 0.46 eV, or 20% of r²SCAN+rVV10's value. RPBE, without dispersion, has the same sign as r²SCAN+rVV10."}], "states": [{"state": "the path's start", "is": "a minimum", "energy_eV": -0.09, "lengths_Å": {"H134–C102": 3.55, "H133–H134": 0.75, "H133–Mo78": 4.59, "C100–Mo78": 2.48, "C101–Mo78": 2.18, "C102–Mo78": 2.37, "C102–Mo79": 2.59, "C102–Mo83": 2.12, "C103–Mo79": 2.26, "C104–Mo79": 2.25, "C105–Mo74": 2.42, "C105–Mo79": 2.4}, "bonded_neighbours_Å": {"Mo74": "C105 2.42, 10 Mo at 2.66 to 3.18", "Mo78": "C101 2.18, C102 2.37, C100 2.48, 10 Mo at 2.66 to 3.15", "Mo79": "C104 2.25, C103 2.26, C105 2.40, C102 2.59, 10 Mo at 2.69 to 3.23", "Mo83": "C102 2.12, 10 Mo at 2.67 to 3.23", "C100": "H106 1.09, C101 1.43, C105 1.49, Mo78 2.48", "C101": "H107 1.08, C100 1.43, C102 1.48, Mo78 2.18", "C102": "C103 1.47, C101 1.48, Mo83 2.12, Mo78 2.37, Mo79 2.59", "C103": "H108 1.10, C104 1.42, C102 1.47, Mo79 2.26", "C104": "H109 1.08, C103 1.42, C105 1.46, Mo79 2.25", "C105": "H110 1.10, C104 1.46, C100 1.49, Mo79 2.40, Mo74 2.42", "H133": "H134 0.75", "H134": "H133 0.75"}, "bader_charges_e": {"Mo74": 0.15, "Mo78": 0.33, "Mo79": 0.39, "Mo83": 0.31, "C100": -0.2, "C101": -0.2, "C102": -0.54, "C103": -0.23, "C104": -0.15, "C105": -0.29, "H133": 0.01, "H134": -0.02, "sum over the atoms from the gas": -0.01}, "work_function_eV": 3.43, "dipole_e_Å": 1.19}, {"state": "saddle 1", "is": "a saddle", "energy_eV": 0.44, "lengths_Å": {"H134–C102": 2.2, "H133–H134": 0.78, "H133–Mo78": 3.86, "C100–Mo78": 2.54, "C101–Mo78": 2.17, "C102–Mo78": 2.31, "C102–Mo79": 2.38, "C102–Mo83": 2.14, "C103–Mo79": 2.22, "C104–Mo79": 2.27, "C105–Mo74": 2.39, "C105–Mo79": 2.41}, "angles_deg": {"H133–H134–C102": 129, "Mo78–C102–H134": 109, "Mo79–C102–H134": 156, "Mo83–C102–H134": 64}, "imaginary_wavenumber_per_cm": 475, "bonded_neighbours_Å": {"Mo74": "C105 2.39, 10 Mo at 2.66 to 3.17", "Mo78": "C101 2.17, C102 2.31, C100 2.54, 10 Mo at 2.67 to 3.15", "Mo79": "C103 2.22, C104 2.27, C102 2.38, C105 2.41, 10 Mo at 2.67 to 3.31", "Mo83": "C102 2.14, 10 Mo at 2.67 to 3.31", "C100": "H106 1.09, C101 1.42, C105 1.49, Mo78 2.54", "C101": "H107 1.09, C100 1.42, C102 1.49, Mo78 2.17", "C102": "C103 1.46, C101 1.49, Mo83 2.14, Mo78 2.31, Mo79 2.38", "C103": "H108 1.10, C104 1.42, C102 1.46, Mo79 2.22", "C104": "H109 1.08, C103 1.42, C105 1.46, Mo79 2.27", "C105": "H110 1.10, C104 1.46, C100 1.49, Mo74 2.39, Mo79 2.41", "H133": "H134 0.78", "H134": "H133 0.78"}, "bader_charges_e": {"Mo74": 0.16, "Mo78": 0.35, "Mo79": 0.43, "Mo83": 0.34, "C100": -0.2, "C101": -0.2, "C102": -0.58, "C103": -0.21, "C104": -0.14, "C105": -0.29, "H133": -0.06, "H134": 0.0}, "work_function_eV": 3.38, "dipole_e_Å": 1.23}, {"state": "intermediate 1", "is": "a minimum", "energy_eV": -1.05, "lengths_Å": {"H133–H134": 2.81, "H133–Mo78": 3.66, "C100–Mo78": 2.46, "C101–Mo78": 2.16, "C102–Mo78": 2.33, "C102–Mo79": 2.48, "C102–Mo83": 2.13, "C103–Mo79": 2.26, "C104–Mo79": 2.28, "C105–Mo74": 2.38, "C105–Mo79": 2.42}, "bonded_neighbours_Å": {"Mo74": "C105 2.38, 10 Mo at 2.65 to 3.18", "Mo78": "C101 2.16, C102 2.33, C100 2.46, 10 Mo at 2.65 to 3.14", "Mo79": "C103 2.26, C104 2.28, C105 2.42, C102 2.48, 10 Mo at 2.69 to 3.22", "Mo83": "H134 1.87, H133 1.95, C102 2.13, 10 Mo at 2.68 to 3.19", "C100": "H106 1.09, C101 1.43, C105 1.49, Mo78 2.46", "C101": "H107 1.08, C100 1.43, C102 1.48, Mo78 2.16", "C102": "C103 1.47, C101 1.48, Mo83 2.13, Mo78 2.33, Mo79 2.48", "C103": "H108 1.09, C104 1.41, C102 1.47, Mo79 2.26", "C104": "H109 1.08, C103 1.41, C105 1.45, Mo79 2.28", "C105": "H110 1.10, C104 1.45, C100 1.49, Mo74 2.38, Mo79 2.42", "H133": "Mo82 1.92, Mo83 1.95, Mo87 2.03", "H134": "Mo83 1.87, Mo67 1.91, Mo84 1.94"}, "bader_charges_e": {"Mo74": 0.16, "Mo78": 0.36, "Mo79": 0.41, "Mo83": 0.57, "C100": -0.22, "C101": -0.2, "C102": -0.53, "C103": -0.19, "C104": -0.14, "C105": -0.29, "H133": -0.47, "H134": -0.45}, "work_function_eV": 3.43, "dipole_e_Å": 1.19, "other_bonds_since_the_reactants": "Mo67–H134, Mo82–H133, Mo83–H133, Mo83–H134, Mo84–H134 and Mo87–H133 formed"}, {"state": "saddle 2", "is": "a saddle", "energy_eV": -0.03, "lengths_Å": {"H134–C102": 1.58, "H133–H134": 2.18, "H133–Mo78": 3.63, "C100–Mo78": 2.47, "C101–Mo78": 2.21, "C102–Mo78": 2.43, "C102–Mo79": 2.5, "C102–Mo83": 2.16, "C103–Mo79": 2.24, "C104–Mo79": 2.26, "C105–Mo74": 2.44, "C105–Mo79": 2.4}, "angles_deg": {"H133–H134–C102": 100, "Mo78–C102–H134": 125, "Mo79–C102–H134": 116, "Mo83–C102–H134": 54}, "imaginary_wavenumber_per_cm": 1127, "bonded_neighbours_Å": {"Mo74": "C105 2.44, 10 Mo at 2.66 to 3.18", "Mo78": "C101 2.21, C102 2.43, C100 2.47, 10 Mo at 2.66 to 3.19", "Mo79": "C103 2.24, C104 2.26, C105 2.40, C102 2.50, 10 Mo at 2.70 to 3.20", "Mo83": "H134 1.76, H133 1.96, C102 2.16, 10 Mo at 2.67 to 3.20", "C100": "H106 1.09, C101 1.42, C105 1.49, Mo78 2.47", "C101": "H107 1.08, C100 1.42, C102 1.48, Mo78 2.21", "C102": "C103 1.47, C101 1.48, Mo83 2.16, Mo78 2.43, Mo79 2.50", "C103": "H108 1.10, C104 1.41, C102 1.47, Mo79 2.24", "C104": "H109 1.08, C103 1.41, C105 1.46, Mo79 2.26", "C105": "H110 1.10, C104 1.46, C100 1.49, Mo79 2.40, Mo74 2.44", "H133": "Mo82 1.90, Mo83 1.96, Mo87 2.03", "H134": "Mo83 1.76"}, "bader_charges_e": {"Mo74": 0.14, "Mo78": 0.32, "Mo79": 0.39, "Mo83": 0.38, "C100": -0.18, "C101": -0.19, "C102": -0.42, "C103": -0.22, "C104": -0.14, "C105": -0.28, "H133": -0.47, "H134": -0.12}, "work_function_eV": 3.39, "dipole_e_Å": 1.22, "other_bonds_since_the_reactants": "Mo82–H133 and Mo87–H133 formed"}, {"state": "the path's end", "is": "a minimum", "energy_eV": -1.14, "lengths_Å": {"H134–C102": 1.09, "H133–H134": 2.21, "H133–Mo78": 3.57, "C100–Mo78": 2.44, "C101–Mo78": 2.21, "C102–Mo78": 2.48, "C102–Mo79": 3.07, "C102–Mo83": 2.41, "C103–Mo79": 2.39, "C104–Mo79": 2.21, "C105–Mo74": 2.38, "C105–Mo79": 2.43}, "bonded_neighbours_Å": {"Mo74": "C105 2.38, 10 Mo at 2.65 to 3.21", "Mo78": "C101 2.21, C100 2.44, C102 2.48, 10 Mo at 2.66 to 3.21", "Mo79": "C104 2.21, C103 2.39, C105 2.43, 10 Mo at 2.64 to 3.16", "Mo83": "H133 2.00, C102 2.41, 10 Mo at 2.62 to 3.21", "C100": "H106 1.09, C101 1.43, C105 1.48, Mo78 2.44", "C101": "H107 1.08, C100 1.43, C102 1.45, Mo78 2.21", "C102": "H134 1.09, C101 1.45, C103 1.48, Mo83 2.41, Mo78 2.48", "C103": "H108 1.09, C104 1.43, C102 1.48, Mo79 2.39", "C104": "H109 1.08, C103 1.43, C105 1.45, Mo79 2.21", "C105": "H110 1.10, C104 1.45, C100 1.48, Mo74 2.38, Mo79 2.43", "H133": "Mo82 1.90, Mo87 1.97, Mo83 2.00", "H134": "C102 1.09"}, "bader_charges_e": {"Mo74": 0.15, "Mo78": 0.31, "Mo79": 0.32, "Mo83": 0.28, "C100": -0.23, "C101": -0.18, "C102": -0.26, "C103": -0.23, "C104": -0.17, "C105": -0.29, "H133": -0.48, "H134": 0.02}, "work_function_eV": 3.37, "dipole_e_Å": 1.24, "other_bonds_since_the_reactants": "Mo82–H133, Mo83–H133 and Mo87–H133 formed"}, {"state": "the surface after the step", "is": "a minimum", "lengths_Å": {"H133–Mo78": 3.59}, "bonded_neighbours_Å": {"Mo74": "10 Mo at 2.63 to 3.21", "Mo78": "10 Mo at 2.65 to 3.14", "Mo79": "10 Mo at 2.64 to 3.09", "Mo83": "H133 1.97, 10 Mo at 2.68 to 3.18", "H133": "Mo82 1.90, Mo83 1.97, Mo87 2.12"}, "bader_charges_e": {"Mo74": -0.08, "Mo78": -0.08, "Mo79": -0.07, "Mo83": 0.09, "H133": -0.49}, "work_function_eV": 3.63, "dipole_e_Å": 1.04, "other_bonds_since_the_reactants": "Mo82–H133, Mo83–H133 and Mo87–H133 formed"}, {"state": "the leaving gas", "is": "a molecule of C₆H₆", "lengths_Å": {"H134–C102": 1.08}, "bonded_neighbours_Å": {"C100": "H106 1.08, C105 1.39, C101 1.39", "C101": "H107 1.08, C102 1.39, C100 1.39", "C102": "H134 1.08, C101 1.39, C103 1.39", "C103": "H108 1.08, C104 1.39, C102 1.39", "C104": "H109 1.08, C103 1.39, C105 1.39", "C105": "H110 1.08, C100 1.39, C104 1.39", "H134": "C102 1.08"}, "bader_charges_e": {"C100": -0.01, "C101": -0.01, "C102": -0.01, "C103": -0.01, "C104": -0.01, "C105": -0.01, "H134": 0.01}, "homo_lumo_gap_eV": {"r²SCAN+rVV10": 5.53}}, {"state": "the settled product", "bonded_neighbours_Å": {"Mo74": "10 Mo at 2.64 to 3.20", "Mo78": "H133 1.93, 10 Mo at 2.66 to 3.14", "Mo79": "H133 2.05, 10 Mo at 2.67 to 3.10", "Mo83": "H133 2.00, 10 Mo at 2.66 to 3.16", "H133": "Mo78 1.93, Mo83 2.00, Mo79 2.05"}, "bader_charges_e": {"Mo74": -0.08, "Mo78": 0.1, "Mo79": 0.07, "Mo83": 0.11, "H133": -0.51}, "work_function_eV": 3.61, "dipole_e_Å": 1.05}], "vibrations_at_its_top": {"method": "r²SCAN+rVV10, harmonic, with imaginary wavenumbers written as negative", "moving_atoms": "C6H7Mo", "zero_point_energy_less_the_reactants_eV": 0.08, "wavenumbers_per_cm": [3711, 3144, 3106, 3074, 3018, 2935, 1389, 1357, 1316, 1294, 1250, 1143, 1093, 1073, 984, 964, 940, 881, 834, 789, 776, 754, 740, 673, 608, 584, 570, 507, 503, 469, 403, 364, 339, 320, 256, 222, 188, 164, 137, 131, 101, -483]}, "positions_Å": {"saddle 1": "Mo74 0.78 5.39 12.62; Mo78 -1.48 7.57 12.66; Mo79 -1.82 4.79 12.75; Mo83 -4.21 7.09 12.73; C100 -0.45 6.69 14.81; C101 -1.74 7.30 14.79; C102 -2.78 6.43 14.19; C103 -2.87 5.05 14.69; C104 -1.63 4.43 14.98; C105 -0.43 5.21 14.67; H106 0.36 7.16 15.37; H107 -1.99 8.14 15.42; H108 -3.83 4.59 14.98; H109 -1.55 3.45 15.43; H110 0.49 4.70 14.96; H133 -4.76 8.30 14.56; H134 -4.37 7.75 14.95", "the surface after the step": "Mo74 0.74 5.38 12.60; Mo78 -1.53 7.55 12.58; Mo79 -1.91 4.89 12.57; Mo82 -3.77 9.68 12.64; Mo83 -4.15 7.02 12.63; Mo87 -6.49 9.17 12.65; H133 -4.79 8.51 13.74"}}], "notes_on_the_results": {"doubts": ["The layer is crowded, in that its weakest molecule gains 0.3 eV less than a lone one in r²SCAN+rVV10. Any one molecule's loss can relieve that, so a fast loss may only thin the layer."]}, "run_times": ["r²SCAN+rVV10 relaxation, with the learned potential PET-MAD choosing the steps, 6 runs (122 to 134 atoms): 232 to 778 s each on 16 vCPUs (Intel Xeon).", "r²SCAN+rVV10 single point, with a search for lower electronic states, 11 runs (122 to 134 atoms): 1,059 to 3,069 s each on 16 vCPUs (AMD EPYC, Intel Xeon).", "r²SCAN+rVV10 relaxation of a molecule in the DFT code, with the learned potential PET-MAD choosing the steps, 2 runs (2 to 12 atoms): 15 to 92 s each on 8 vCPUs (AMD EPYC, Intel Xeon).", "r²SCAN+rVV10 single point of a molecule in the DFT code, with a search for lower electronic states, 2 runs (2 to 12 atoms): 15 to 116 s each on 8 vCPUs (AMD EPYC, Intel Xeon).", "search for the step's paths with the learned potential PET-MAD and D3(BJ) (134 atoms): 4,154 s on 32 vCPUs (AMD EPYC).", "r²SCAN+rVV10 search for saddles and their ends in the DFT code, with the learned potential PET-MAD choosing the steps, 3 runs (134 atoms): 3,439 to 8,895 s each on 16 vCPUs (Intel Xeon).", "anneals by molecular dynamics, and relaxations with a learned potential, and not DFT (122 atoms): 16 s on one shared H100.", "rev-vdW-DF2 single point, with a search for lower electronic states, 2 runs (122 to 132 atoms): 1,267 to 1,323 s each on 16 vCPUs (Intel Xeon).", "optB88-vdW single point, with a search for lower electronic states, 2 runs (122 to 132 atoms): 788 to 1,488 s each on 16 vCPUs (Intel Xeon).", "RPBE single point, with a search for lower electronic states, 2 runs (122 to 132 atoms): 486 to 717 s each on 16 vCPUs (Intel Xeon).", "rev-vdW-DF2 single point of a molecule in the DFT code, with a search for lower electronic states, 2 runs (2 to 12 atoms): 9 to 24 s each on 8 vCPUs (AMD EPYC).", "optB88-vdW single point of a molecule in the DFT code, with a search for lower electronic states, 2 runs (2 to 12 atoms): 10 to 22 s each on 8 vCPUs (AMD EPYC).", "RPBE single point of a molecule in the DFT code, with a search for lower electronic states, 2 runs (2 to 12 atoms): 5 to 14 s each on 8 vCPUs (AMD EPYC).", "rev-vdW-DF2 single points on 6 structures in the DFT code, with a search for lower electronic states (134 atoms): 9,886 s on 16 vCPUs (Intel Xeon).", "optB88-vdW single points on 6 structures in the DFT code, with a search for lower electronic states (134 atoms): 9,293 s on 16 vCPUs (Intel Xeon).", "RPBE single points on 6 structures in the DFT code, with a search for lower electronic states (134 atoms): 7,878 s on 16 vCPUs (Intel Xeon).", "r²SCAN+rVV10 force constants by finite differences in the DFT code, 6 runs (122 to 134 atoms): 425 to 10,901 s each on 16 vCPUs (Intel Xeon).", "r²SCAN+rVV10 force constants by finite differences in the DFT code, 2 runs (2 to 12 atoms): 29 to 463 s each on 8 vCPUs (AMD EPYC, Intel Xeon)."]}